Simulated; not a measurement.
{"formula": "BaSrZn2O2Se2", "space_group": "P3m1", "property": "self-trapping of a carrier as a small polaron", "of": {"carrier": "electron"}, "method": {"name": "r²SCAN supercell at one k-point, searched from several distortions in PBEsol, with the carrier's self-interaction avoided by taking its energy from an orbital of the distorted, neutral cell and its forces from a run with a twentieth of it, and corrected for the cell's size", "program": "VASP 6.6.1, with our DFT code for the permittivities, and pydefect 0.10.1 for the correction", "known_error": "In 34 cases in oxides and halides, of which only three were free holes, it agreed with measurement on whether a carrier traps itself."}, "notes": ["A starting distortion around a single atom was calculated for Zn, and for no other element.", "Only a few of the crystal's bonds and sites were distorted, so a trap elsewhere isn't ruled out.", "The remaining notes are on the crystal's structure and ground state.", "The gap in r²SCAN is typically 20 to 30% too narrow, by our tests."], "structure": {"cell": {"a": 4.091, "c": 12.048}, "sites": [["Ba", "1a", 0, 0, 0], ["Sr", "1b", "1/3", "2/3", 0.4996], ["Zn", "1c", "2/3", "1/3", 0.2891], ["Zn", "1c", "2/3", "1/3", 0.7716], ["O", "1c", "2/3", "1/3", 0.4456], ["O", "1c", "2/3", "1/3", 0.9285], ["Se", "1a", 0, 0, 0.6974], ["Se", "1b", "1/3", "2/3", 0.2145]], "relaxed_in": "r²SCAN", "starting_structure": "a calculated one from the Open Quantum Materials Database"}, "values": {"trapping_energy_eV": 0.0}, "ground_state": {"method": "r²SCAN", "program": "our DFT code", "energy_above_hull_meV_per_atom": 24, "magnetic_order": "none"}, "notes_on_the_results": {"notes": ["The supercell has 56 atoms, and its images lie 10.8 Å apart. In that cell, at one mean-value k-point, away from Γ, VASP relaxed three starting distortions with PBEsol, in which none bound the electron, and then the likeliest of them with r²SCAN. In r²SCAN, at that k-point, the undistorted cell's lowest empty orbital is 44% on Se, 40% on Zn and 9% on O, counting only what lies within spheres about the atoms, which would miss much of it if it is s-like.", "No self-trapped electron was found. Held on and around one Zn (one with 1 O and 3 Se neighbours), it costs 0.60 eV more than a free electron at the conduction-band bottom, and is on the verge of spreading out. So the trapping energy is given as 0. A large polaron, wider than the cell, isn't ruled out."]}, "run_times": {"this_property": ["Our DFT code, r²SCAN single point (8 atoms, 72 k-points): 9 s on 4 vCPUs (AMD EPYC).", "Our DFT code, r²SCAN DFPT Γ-point phonons, permittivity and Born charges with their ground state (8 atoms, 144 k-points, further k-points of its own for the field's response): 45 s on 16 vCPUs (AMD EPYC).", "pydefect, finite-size charge corrections, 2 runs: 2 to 4 s each on 4 vCPUs."]}}